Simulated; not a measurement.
{"formula": "KBaYBr6", "space_group": "P-31c", "property": "orbital make-up of the electronic states", "method": {"name": "r²SCAN+rVV10, with Löwdin's projections of the states", "program": "our DFT code", "known_error": "In our tests on 61 crystals, our DFT code and VASP agreed within 0.05 eV on a centre and 1 point on a share nine times in ten, but another choice of orbitals often changes a share by 10 to 60% of itself, and typically moves a centre by 0.1 eV, or by 0.3 for an early metal's d and 0.7 for a metal's p."}, "notes": ["Our DFT code projects the states on free atoms' orbitals, made orthogonal by Löwdin's method, and our own script averages over energy, so counts and shares are approximate.", "A shell's centre is the mean energy of the middle 80% of its filled states, over all its element's atoms, and its marks are the means around their 10% and 90% points. Its count includes its share of the bonds, so a formally empty shell has one too.", "Energies are from the valence-band top, and states are counted down to −17 eV. A shell may have gaps between its marks, so its centre is a mean and needn't be a level. Weight in a distant band can pull a mark far out, and the centre too.", "The shares of the highest filled and the lowest empty state are means over any states that are degenerate with them. Those within 0.3 eV can differ, since a flatter band nearby can outweigh that state.", "The rest of the states lies in shells that aren't named, such as most elements' outer s, or in no orbital, as between the atoms. Most metals' empty p shells aren't projected on, so their neighbours' counts and shares take in part of that weight.", "The empty d shell of Ba is projected on for the shares, and not for the counts.", "The d shells of Ba and Y are wide enough to take in part of the neighbours' states, so their weight in the filled states can be too high.", "These states are calculated without spin–orbit coupling, which would split Ba 5p and Br 4p.", "The remaining notes are on the crystal's structure and ground state.", "The gap of a halide in r²SCAN+rVV10 is typically 25 to 35% too narrow, by our tests."], "structure": {"cell": {"a": 7.874, "c": 12.846}, "sites": [["K", "2b", 0, 0, 0], ["Ba", "2c", "1/3", "2/3", 0.25], ["Y", "2d", "2/3", "1/3", 0.25], ["Br", "12i", 0.0401, 0.3779, 0.6252]], "relaxed_in": "r²SCAN+rVV10", "starting_structure": "a calculated one from the Alexandria database"}, "values": {"filled_shells": {"K 3p": {"electrons_per_atom": 6.0, "centre_eV": -11.79, "lower_mark_eV": -11.8, "upper_mark_eV": -11.8}, "Ba 5p": {"electrons_per_atom": 6.0, "centre_eV": -11.13, "lower_mark_eV": -11.8, "upper_mark_eV": -11.1}, "Y 4d": {"electrons_per_atom": 1.7, "centre_eV": null, "lower_mark_eV": null, "upper_mark_eV": -1.1}, "Br 4p": {"electrons_per_atom": 5.6, "centre_eV": -1.11, "lower_mark_eV": -2.0, "upper_mark_eV": -0.3}}, "shares_within_0.3_eV_of_the_valence_band_top_percent": {"Br 4p": 98, "Ba 5d": 1, "the rest": 1}, "shares_within_0.3_eV_of_the_conduction_band_bottom_percent": {"Y 4d": 76, "Br 4p": 10, "Ba 5d": 7, "the rest": 7}, "shares_of_the_highest_filled_state_percent": {"Br 4p": 99, "the rest": 1}, "shares_of_the_lowest_empty_state_percent": {"Y 4d": 66, "Ba 5d": 16, "Br 4p": 8, "the rest": 10}}, "ground_state": {"method": "r²SCAN+rVV10", "program": "our DFT code", "energy_above_hull_meV_per_atom": 62, "magnetic_order": "none"}, "notes_on_the_results": {"notes": ["Part of Y 4d lies far down, among the s bands, which pull its lower mark down to −12.9 eV, and can pull its centre too, which comes out at −2.67 eV, so neither is given as a value.", "The highest energy at which K 3p holds most of the states is −11.76 eV, and the next band begins 0.55 eV above that. The highest energy at which Ba 5p holds most of the states is −11.06 eV, and the next band begins 8.55 eV above that."]}, "run_times": {"this_property": ["Our DFT code, r²SCAN+rVV10 single point with density of states, 2 runs (18 atoms, 48 k-points, 320-point k-mesh for the density of states): 50 to 56 s each on 16 vCPUs (Intel Xeon).", "Of these, the runs added for the analysis of the shells (methods run: r²SCAN+rVV10) used 15 vCPU-minutes.", "Of these, the runs added for the analysis of the band edges (methods run: r²SCAN+rVV10) used 13 vCPU-minutes.", "A calculation may also rest on runs that weren't added for it."]}}